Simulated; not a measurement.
{"material": "CuAu(101) on Ta₂O₅(110) (B-type pentoxide structure)", "family": "metal films on oxides and halides", "design": {"metal": "CuAu(101)", "substrate": "Ta2O5(110)"}, "interface": "CuAu(101) on Ta₂O₅(110) (B-type pentoxide structure)", "metal_structure": "L1₀", "model": "A clean film on a clean face, at 0 K. It is strained to a common cell with at least six of its atoms to a layer, and never to a smaller one or a multiple of that, even where the two lattices match, so it usually meets the face at many different sites. The work of adhesion is the work to part them, or twice the metal's surface energy if that is less. The contact angle follows from it by the Young–Dupré equation.", "method": "r²SCAN+rVV10 with PAW at 450 eV, in the DFT code. The learned potential PET-MAD searched for the face's reconstruction and the film's placing, and DFT relaxed the lowest that it found, with the ceramic's lower half held and the film's outer layers rigid. There is no dipole correction. Each material's crystal and surface energy, and an insulator's band edges, were calculated once beforehand, and aren't among this design's timed runs.", "check_against_measurements": {"summary": "The work of adhesion was compared with published wetting, mostly read at second hand (Harding 1970, Ogino 1973, Li 1992, Gladkikh 2015, and others). Nearly all is of liquid drops, whose works were divided by 0.78, the median ratio of the liquids' measured tensions to the calculated surface energies. On 46 pairs, changes were 0.73 J/m² off, against 0.84 for predicting none, but changes of substrate alone were no better than predicting none, and Fe, Co and Ni on silica came out about 1 J/m² too low. So the least change is supported only for a change of metal. A single contact angle, fitted to all pairs, does better, at 0.60. Pairs that reacted in the laboratory were left out, though some are allowed here, such as Ti on MgO. The angle was not scored, and the height and the barrier are unchecked. Three pairs that were found later, on Y₂O₃ and BaTiO₃, were missed by 0.4 to 0.6 J/m², and leave those figures nearly as they are. Only 16 of the listed crystals were compared, so the rest are unchecked, as are films of Sb, Bi and compounds.", "properties": {"work of adhesion": {"bar": "missed, with an error in a change of 0.73 J/m² where at most 0.45 was allowed, and 73% of signs right where 80% were needed", "least_change_taken_as_resolved": "0.8 J/m²"}}, "failed": {"a work of adhesion's change between two substrates": "an error in a change of 0.68 J/m², against a bar of 0.45 and 0.60 for predicting no change"}}, "known_limit": "The work to part is the strained film's, while the metal's surface energy is the unstrained one. The contact angle, the cap on the work of adhesion and any interface energy therefore mix the two, and may be biased where the strain changes the film's area by over 5%, as it does in this cell. The size of that bias wasn't calculated.", "warnings": ["There is no Hubbard U, and no spin unless the metal is a magnet, so electrons that pass to the oxide's cations are poorly described.", "The film is perfectly ordered, and none of its elements is let gather at a face. Its contact angle is only formal."], "work_of_adhesion_J_per_m2": 0.87, "work_to_part_J_per_m2": 0.87, "work_to_part_before_sides_relax_J_per_m2": 1.16, "work_to_part_by_PET_MAD_J_per_m2": 0.42, "given_back_as_sides_relax_J_per_m2": {"film": 0.06, "ceramic": 0.23}, "contact_angle_degrees": 112, "metal_surface_energy_J_per_m2": 1.41, "ceramic_surface_energy_mean_of_both_faces_J_per_m2": 1.43, "first_layer_above_highest_ceramic_atom_angstrom": 2.18, "first_layer_to_nearest_ceramic_atom": {"Au–O": {"least_angstrom": 2.49, "mean_angstrom": 3.02, "film_atoms": 6, "film_atoms_near_the_least": 2, "near_means_within_angstrom": 0.35}, "Au–Ta": {"least_angstrom": 2.93, "mean_angstrom": 3.56, "film_atoms": 6, "film_atoms_near_the_least": 2, "near_means_within_angstrom": 0.35}, "Cu–O": {"least_angstrom": 2.01, "mean_angstrom": 2.79, "film_atoms": 6, "film_atoms_near_the_least": 2, "near_means_within_angstrom": 0.35}, "Cu–Ta": {"least_angstrom": 2.91, "mean_angstrom": 3.43, "film_atoms": 6, "film_atoms_near_the_least": 4, "near_means_within_angstrom": 0.35}}, "in_the_top_angstrom_of_a_cell_of_the_bare_face": "2 O and 1 Ta", "area_angstrom2": 73.3, "film_principal_strains": [-0.0121, -0.0415], "angle_as_laid_between_film_shortest_in_plane_bond_and_face_shortest_repeat_degrees": 57.0, "k_mesh": [5, 2, 1], "electron_barrier_with_HSE06_edges_eV": 2.25, "ceramic_HSE06_gap_on_its_mesh_eV": 4.79, "barrier_range_over_the_middle_atoms_eV": 0.7, "barrier_definition": "The bulk's HSE06 conduction edge, lined up on the electrostatic potential at the slab's middle atoms, less the slab's r²SCAN+rVV10 Fermi level. The range is the span of those atoms' line-ups. That span is between single sites of a thin, relaxed slab, and isn't the mean's error. In 173 test designs the innermost atoms alone moved the mean by at most about 0.25 eV.", "bulk_HSE06_and_r2SCAN_edges_seconds_on_16_CPUs": 100, "crystals": ["Ta₂O₅ is indexed in C2/c, with a = 12.782 Å, b = 4.846 Å, c = 5.512 Å, β = 104.2°, as DFT relaxed it. It started from the Crystallography Open Database's entry 1528678, of Nb2O5, which PET-MAD relaxed first.", "CuAu is indexed in P4/mmm, with a = 2.845 Å, c = 3.533 Å, as DFT relaxed it. It started from the Crystallography Open Database's entry 9004223, which PET-MAD relaxed first."], "structure_relaxed_by_PET_MAD": {"cell_angstrom": [[5.512, 0.0, 0.0], [2.375, 13.304, 0.0], [0.0, 0.0, 28.485]], "elements": ["O", "O", "Ta", "Ta", "O", "O", "O", "O", "O", "O", "Ta", "Ta", "O", "O", "O", "O", "Ta", "Ta", "O", "O", "O", "O", "O", "O", "Ta", "Ta", "O", "O", "O", "O", "Ta", "Ta", "O", "O", "O", "O", "O", "O", "Ta", "Ta", "O", "O", "O", "O", "Ta", "Ta", "O", "O", "O", "O", "O", "O", "Ta", "Ta", "O", "O", "Cu", "Cu", "Cu", "Cu", "Cu", "Cu", "Au", "Au", "Au", "Au", "Au", "Au", "Cu", "Cu", "Cu", "Cu", "Cu", "Cu", "Au", "Au", "Au", "Au", "Au", "Au", "Cu", "Cu", "Cu", "Cu", "Cu", "Cu", "Au", "Au", "Au", "Au", "Au", "Au", "Cu", "Cu", "Cu", "Cu", "Cu", "Cu", "Au", "Au", "Au", "Au", "Au", "Au"], "positions_angstrom": [[5.238, 4.627, 5.5], [3.67, 11.279, 5.5], [5.726, 2.833, 6.097], [4.158, 9.485, 6.097], [0.276, 0.993, 5.628], [4.22, 7.646, 5.628], [2.724, 0.576, 6.55], [6.668, 7.229, 6.55], [1.899, 3.075, 6.663], [5.842, 9.727, 6.663], [5.02, 6.116, 6.748], [3.451, 12.768, 6.748], [4.558, 2.713, 7.479], [2.99, 9.365, 7.479], [3.505, 5.5, 7.644], [7.449, 12.152, 7.644], [2.895, 1.831, 7.968], [6.838, 8.483, 7.968], [6.208, 5.204, 8.106], [4.64, 11.856, 8.106], [1.092, 0.964, 8.439], [5.036, 7.617, 8.439], [3.882, 0.627, 9.082], [2.314, 7.279, 9.082], [2.202, 5.169, 9.203], [6.146, 11.821, 9.203], [2.566, 3.295, 9.241], [6.509, 9.947, 9.241], [5.366, 2.978, 10.26], [3.782, 9.639, 10.25], [5.655, 1.148, 10.211], [4.085, 7.804, 10.208], [3.991, 5.624, 10.281], [2.432, 12.255, 10.276], [1.274, 5.34, 10.938], [5.233, 11.964, 10.955], [1.718, 1.102, 11.212], [5.646, 7.782, 11.222], [4.971, 4.488, 11.47], [3.411, 11.133, 11.468], [4.455, 0.785, 11.736], [2.86, 7.498, 11.736], [3.414, 3.597, 12.178], [7.367, 10.257, 12.244], [2.849, 0.21, 12.523], [1.281, 6.864, 12.522], [6.114, 3.313, 12.846], [4.556, 9.951, 12.828], [5.155, 5.768, 12.845], [3.603, 12.411, 12.859], [2.156, 5.479, 13.67], [6.054, 12.122, 13.844], [2.211, 3.551, 13.577], [6.143, 10.178, 13.612], [2.649, 1.598, 13.814], [6.523, 8.192, 13.934], [11.532, 12.301, 15.902], [8.747, 12.297, 16.086], [8.64, 16.721, 16.213], [8.513, 21.15, 15.955], [11.365, 16.726, 16.213], [11.296, 21.14, 16.177], [7.468, 10.078, 16.228], [10.192, 10.072, 16.221], [10.058, 14.506, 16.253], [9.959, 18.928, 16.203], [7.313, 14.53, 16.232], [12.712, 18.92, 16.144], [11.588, 10.094, 18.525], [8.83, 10.094, 18.545], [8.707, 14.522, 18.506], [8.574, 18.971, 18.459], [11.45, 14.526, 18.511], [11.331, 18.976, 18.467], [7.378, 12.319, 18.405], [10.155, 12.307, 18.373], [10.01, 16.764, 18.522], [9.883, 21.196, 18.42], [12.766, 16.761, 18.502], [12.664, 21.192, 18.427], [11.519, 12.613, 20.769], [8.763, 12.613, 20.769], [8.636, 17.048, 20.769], [8.509, 21.482, 20.769], [11.392, 17.048, 20.769], [11.265, 21.482, 20.769], [7.448, 10.395, 20.769], [10.204, 10.395, 20.769], [10.078, 14.83, 20.769], [9.95, 19.265, 20.769], [7.321, 14.83, 20.769], [12.707, 19.265, 20.769], [11.569, 10.868, 22.985], [8.813, 10.868, 22.985], [8.686, 15.303, 22.985], [8.559, 19.738, 22.985], [11.442, 15.303, 22.985], [11.315, 19.738, 22.985], [7.371, 13.085, 22.985], [10.128, 13.085, 22.985], [10.0, 17.52, 22.985], [9.874, 21.955, 22.985], [12.757, 17.52, 22.985], [12.63, 21.955, 22.985]]}, "structure_relaxed_by_DFT": {"cell_angstrom": [[5.512, 0.0, 0.0], [2.375, 13.304, 0.0], [0.0, 0.0, 28.485]], "elements": ["O", "O", "Ta", "Ta", "O", "O", "O", "O", "O", "O", "Ta", "Ta", "O", "O", "O", "O", "Ta", "Ta", "O", "O", "O", "O", "O", "O", "Ta", "Ta", "O", "O", "O", "O", "Ta", "Ta", "O", "O", "O", "O", "O", "O", "Ta", "Ta", "O", "O", "O", "O", "Ta", "Ta", "O", "O", "O", "O", "O", "O", "Ta", "Ta", "O", "O", "Cu", "Cu", "Cu", "Cu", "Cu", "Cu", "Au", "Au", "Au", "Au", "Au", "Au", "Cu", "Cu", "Cu", "Cu", "Cu", "Cu", "Au", "Au", "Au", "Au", "Au", "Au", "Cu", "Cu", "Cu", "Cu", "Cu", "Cu", "Au", "Au", "Au", "Au", "Au", "Au", "Cu", "Cu", "Cu", "Cu", "Cu", "Cu", "Au", "Au", "Au", "Au", "Au", "Au"], "positions_angstrom": [[5.238, 4.627, 5.5], [3.67, 11.279, 5.5], [5.726, 2.833, 6.097], [4.158, 9.485, 6.097], [0.276, 0.993, 5.628], [4.22, 7.646, 5.628], [2.724, 0.576, 6.55], [6.668, 7.229, 6.55], [1.899, 3.075, 6.663], [5.842, 9.727, 6.663], [5.02, 6.116, 6.748], [3.451, 12.768, 6.748], [4.558, 2.713, 7.479], [2.99, 9.365, 7.479], [3.505, 5.5, 7.644], [7.449, 12.152, 7.644], [2.895, 1.831, 7.968], [6.838, 8.483, 7.968], [6.208, 5.204, 8.106], [4.64, 11.856, 8.106], [1.092, 0.964, 8.439], [5.036, 7.617, 8.439], [3.882, 0.627, 9.082], [2.314, 7.279, 9.082], [2.202, 5.169, 9.203], [6.146, 11.821, 9.203], [2.566, 3.295, 9.241], [6.509, 9.947, 9.241], [5.377, 2.984, 10.232], [3.781, 9.65, 10.226], [5.641, 1.148, 10.204], [4.064, 7.814, 10.197], [3.988, 5.623, 10.268], [2.427, 12.254, 10.276], [1.267, 5.338, 10.925], [5.225, 11.969, 10.945], [1.7, 1.094, 11.208], [5.626, 7.776, 11.208], [4.959, 4.48, 11.46], [3.408, 11.129, 11.476], [4.436, 0.8, 11.719], [2.841, 7.503, 11.709], [3.404, 3.588, 12.135], [7.375, 10.256, 12.233], [2.842, 0.208, 12.52], [1.265, 6.858, 12.501], [6.065, 3.313, 12.852], [4.529, 9.954, 12.815], [5.133, 5.768, 12.834], [3.586, 12.414, 12.873], [2.141, 5.478, 13.63], [6.046, 12.118, 13.806], [2.188, 3.552, 13.53], [6.124, 10.171, 13.586], [2.631, 1.605, 13.79], [6.502, 8.192, 13.893], [11.557, 12.284, 15.813], [8.762, 12.272, 15.92], [8.662, 16.708, 16.137], [8.511, 21.147, 15.867], [11.369, 16.715, 16.134], [11.309, 21.146, 16.047], [7.481, 10.062, 16.184], [10.216, 10.064, 16.185], [10.078, 14.476, 16.199], [9.968, 18.926, 16.13], [7.336, 14.507, 16.192], [12.721, 18.905, 16.101], [11.602, 9.989, 18.483], [8.839, 9.983, 18.481], [8.723, 14.414, 18.454], [8.585, 18.868, 18.406], [11.46, 14.42, 18.453], [11.341, 18.878, 18.412], [7.386, 12.226, 18.299], [10.155, 12.216, 18.27], [10.018, 16.673, 18.443], [9.893, 21.098, 18.303], [12.772, 16.668, 18.397], [12.67, 21.101, 18.325], [11.524, 12.683, 20.665], [8.768, 12.683, 20.665], [8.641, 17.118, 20.665], [8.514, 21.553, 20.665], [11.397, 17.118, 20.665], [11.27, 21.553, 20.665], [7.454, 10.466, 20.665], [10.21, 10.466, 20.665], [10.083, 14.901, 20.665], [9.956, 19.336, 20.665], [7.327, 14.901, 20.665], [12.712, 19.336, 20.665], [11.574, 10.938, 22.881], [8.818, 10.938, 22.881], [8.691, 15.373, 22.881], [8.564, 19.808, 22.881], [11.447, 15.373, 22.881], [11.32, 19.808, 22.881], [7.376, 13.156, 22.881], [10.133, 13.156, 22.881], [10.006, 17.591, 22.881], [9.879, 22.026, 22.881], [12.762, 17.591, 22.881], [12.635, 22.026, 22.881]]}, "run_times": ["search of a film's placings with PET-MAD (104 atoms): 115 s on 16 vCPUs (AMD EPYC).", "r²SCAN+rVV10 relaxation of a slab, 5 runs (48 to 104 atoms): 88 to 395 s each on 16 vCPUs (AMD EPYC, Intel Xeon).", "r²SCAN+rVV10 levels of a slab (104 atoms): 72 s on 16 vCPUs (AMD EPYC)."]}